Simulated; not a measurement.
{"material": "HfO2 with Mg on 3.12% of the cation sites and compensating vacancies on 1.56% of the O sites, as a (001) film at -3% biaxial strain", "series": ["Fluorite oxides with 1 Mg on cation sites and 1 anion vacancy, in a cell of 32 formula units, as a (001) film at -3% strain: the host changes", "HfO2 with 1 X on cation sites and 1 anion vacancy, in a cell of 32 formula units, as a (001) film at -3% strain: the element X changes", "HfO2 with 1 Mg on cation sites and 1 anion vacancy, in a cell of 32 formula units, as a (001) film: the strain changes"], "method": "Plane-wave PAW DFT in our DFT code, with static nuclei, in a neutral periodic cell of 32 formula units, Hf31MgO63. Structures were searched with the learned potential PET-MAD, which also proposed the steps, and relaxed on r²SCAN+rVV10's forces at the k-point (¼, ¼, ¼). Values in r²SCAN, PBEsol and LDA are each relaxed again in that functional, on its own lattice, and HSE06's are single points on the r²SCAN+rVV10 structures. Energies, gaps and charges are taken on four k-points that include Γ, after a search for lower electronic states, which also tries spin in the main method, and in the others if the gap is narrow. A gap is between the last filled and the first empty level there, a defect's included. The smooth cutoff is centred at 570 eV, or 510 eV in HSE06. The film is a bulk cell with no surfaces, whose plane is held at this strain from the same composition's stress-free polar phase (positive is tensile). It can stretch and shear out of that plane. The polar phase's long axis is a, its polar and spacer layers alternate along b, and its polar axis is c. Space groups are those of the pure oxides. The starting state was tested for a plateau by relaxing its atoms further, towards 0.001 eV/Å, and then its cell if they moved, and any fall of over 0.5 meV per formula unit was kept. The reversed states and any minimum on a route weren't tested so. The cations are in one fixed quasi-random arrangement. Coordinations are Hoppe's effective ones, with their weighted bond lengths. The dopants' and vacancies' sites aren't searched again in the reversed state, so it can differ in energy. Uniform reversal is a climbing elastic band on which the rows of anions along c are held in step, as is the ions' net shift along a and b. The atoms are otherwise free. A barrier is its top over the starting state. That top wasn't tested for a second unstable direction, so a lower way may lie beside it. The polarisation is half the charge that a reversal moves along c, by Berry phases. Those phases, and the images' and the reversed state's energies, are at (¼, ¼, ¼). The steepest slope is the field along c at which the band's own path would run downhill throughout. Nothing is relaxed in a field, so it only estimates the intrinsic coercive field. Real films switch by nuclei and moving walls, at lower fields. The free path holds no atoms, and its barrier depends on the cell's size. It was searched with PET-MAD, on which its way between the saddles rests. The other methods have only the saddle that is highest in the main one.", "known_errors": ["The checks against measurements give mean differences, for r²SCAN+rVV10 unless another method is named. Our marks were set beforehand. A value's is in brackets, and changes between compositions or stresses have to be within 50% of their size, with 80% going the right way.", "The polarisation by the tetragonal route, against spontaneous ones inferred from Y-doped HfO2 films: 12% off on 3 values (mark 20%). This met our marks.", "That polarisation, against √3 times the remanent one of (111) HfO2 films with Ce, Y or Zr: 2.1 times as large on 5 values (mark 20%); the changes are 46% off; 2 of 2 go the right way. This missed our marks. A remanent value counts only the part of a film that is polar and switches.", "The steepest slope of a uniform reversal's energy against its polarisation, on the route where it's least, against the coercive fields along c of (111) HfO2 films with Ce, Y or Zr: 7.7 times as large on 5 values (mark 50%). This missed our marks. Films switch by nuclei and moving walls.", "Barriers have no measured values. Other dopants weren't checked, nor the effects of vacancies or strain.", "VASP's r²SCAN+rVV10 differs by 4% on 22 barriers (of 74 meV per formula unit on average).", "In undoped crystals, on 24 barriers (of 106 meV per formula unit on average), the differences from the RPA are 5% for r²SCAN+rVV10, 7% for r²SCAN, 5% for PBEsol, 9% for LDA and 12% for HSE06.", "The free path is searched twice, the second time harder, and the lower sound one is kept. ", "Our DFT code warns that the Berry phases' mesh is coarse, but 2×2×4 k-points changed 15 polarisations by 0.3% at most.", "Another quasi-random arrangement of the dopants changed 48 uniform barriers by 11% on average, and 37 meV per formula unit at most."], "doubts": ["Some of these results are doubtful; see the notes after them."], "starting_state": {"r²SCAN+rVV10": {"a_b_c_A": [5.066, 4.865, 5.158], "angles_deg": [89.9, 90.2, 90.0], "volume_per_cation_site_A3": 31.78, "by_element": {"Mg": {"coordination": 5.6, "bond_A": 2.076, "bader_charge_e": 1.76}, "Hf": {"coordination": 6.7, "bond_A": 2.104, "bader_charge_e": 2.72}, "O": {"coordination": 3.4, "bond_A": 2.101, "bader_charge_e": -1.36}}, "mean_anion_shifts_from_fluorite_A": {"tetragonal_along_a": 0.324, "polar_along_c": 0.295, "antipolar_along_c": 0.299}, "mean_stress_in_the_plane_GPa": -15.7}, "gap_eV": {"r²SCAN+rVV10": 4.2, "HSE06": 5.37}}, "uniform_reversal": {"by the tetragonal structure": {"motion": "The threefold oxygens go back through their fluorite sites, and the same layers end polar.", "barrier_meV_per_formula_unit": {"r²SCAN+rVV10": 74.5, "r²SCAN": 75.5, "PBEsol": 67.3, "LDA": 62.5, "HSE06": 66.2}, "polarisation_uC_per_cm2": {"r²SCAN+rVV10": 59.0, "r²SCAN": 57.7, "PBEsol": 59.0, "LDA": 60.4}, "steepest_slope_as_a_field_there_and_back_MV_per_cm": {"r²SCAN+rVV10": [17.6, 15.7], "r²SCAN": [17.6, 15.5], "PBEsol": [16.7, 14.9], "LDA": [15.7, 14.4]}, "reversed_state's_energy_meV_per_formula_unit": {"r²SCAN+rVV10": 13.5, "r²SCAN": 13.1, "PBEsol": 12.4, "LDA": 12.8}, "r²SCAN+rVV10": {"band": "It began as a straight one by the undistorted tetragonal structure, since a band by way of the relaxed tetragonal minimum was higher.", "anions'_mean_travel_against_the_cations_A": 0.58, "effective_charge_of_an_anion_over_that_travel_e": -2.05, "images": {"charge_switched_uC_per_cm2": [0.0, 6.8, 13.8, 22.2, 33.7, 43.1, 57.6, 73.5, 85.2, 95.7, 104.1, 111.2, 117.9], "energy_meV_per_formula_unit": [0.0, 9.1, 31.8, 58.2, 71.3, 65.1, 55.3, 66.6, 74.4, 65.7, 44.2, 22.7, 13.5], "largest_force_left_eV_per_A": 0.03}}, "top": {"r²SCAN+rVV10": {"a_b_c_A": [5.066, 4.865, 5.138], "angles_deg": [90.1, 89.8, 90.0], "volume_per_cation_site_A3": 31.66, "by_element": {"Mg": {"coordination": 5.8, "bond_A": 2.086, "bader_charge_e": 1.77}, "Hf": {"coordination": 6.7, "bond_A": 2.109, "bader_charge_e": 2.73}, "O": {"coordination": 3.4, "bond_A": 2.108, "bader_charge_e": -1.37}}, "mean_anion_shifts_from_fluorite_A": {"tetragonal_along_a": 0.245, "polar_along_c": -0.114, "antipolar_along_c": -0.09}, "mean_stress_in_the_plane_GPa": -16.5}, "gap_eV": {"r²SCAN+rVV10": 4.69, "HSE06": 5.84}}}, "with the layers changing roles": {"motion": "The spacer layers turn polar as the polar ones turn into spacers. Halfway is the Pbcn structure, or the tetragonal one where the antipolar shift vanishes.", "barrier_meV_per_formula_unit": {"r²SCAN+rVV10": 88.8, "r²SCAN": 87.7, "PBEsol": 80.9, "LDA": 78.4, "HSE06": 80.3}, "polarisation_uC_per_cm2": {"r²SCAN+rVV10": 60.0, "r²SCAN": 58.5, "PBEsol": 59.9, "LDA": 60.9}, "steepest_slope_as_a_field_there_and_back_MV_per_cm": {"r²SCAN+rVV10": [17.6, 16.1], "r²SCAN": [17.5, 15.8], "PBEsol": [16.7, 14.5], "LDA": [15.7, 14.5]}, "reversed_state's_energy_meV_per_formula_unit": {"r²SCAN+rVV10": 28.2, "r²SCAN": 27.9, "PBEsol": 28.2, "LDA": 30.2}, "antipolar_shift_near_halfway_A": {"r²SCAN+rVV10": 0.01, "r²SCAN": 0.01, "PBEsol": 0.01, "LDA": 0.01}, "r²SCAN+rVV10": {"anions'_mean_travel_against_the_cations_A": 0.589, "effective_charge_of_an_anion_over_that_travel_e": -2.05, "images": {"charge_switched_uC_per_cm2": [0.0, 8.4, 15.3, 21.3, 27.7, 33.8, 47.8, 64.2, 78.3, 89.6, 100.5, 110.5, 119.9], "energy_meV_per_formula_unit": [0.0, 13.3, 37.0, 55.5, 67.9, 71.3, 61.1, 58.7, 78.2, 88.6, 74.4, 43.7, 28.2], "largest_force_left_eV_per_A": 0.03}}, "top": {"r²SCAN+rVV10": {"a_b_c_A": [5.066, 4.865, 5.148], "angles_deg": [90.4, 89.3, 90.0], "volume_per_cation_site_A3": 31.72, "by_element": {"Mg": {"coordination": 5.5, "bond_A": 2.079, "bader_charge_e": 1.77}, "Hf": {"coordination": 6.6, "bond_A": 2.103, "bader_charge_e": 2.73}, "O": {"coordination": 3.4, "bond_A": 2.103, "bader_charge_e": -1.37}}, "mean_anion_shifts_from_fluorite_A": {"tetragonal_along_a": 0.26, "polar_along_c": -0.133, "antipolar_along_c": 0.107}, "mean_stress_in_the_plane_GPa": -17.2}, "gap_eV": {"r²SCAN+rVV10": 4.49, "HSE06": 5.64}}}, "across the cation planes": {"motion": "The threefold oxygens go on through a plane of cations, by the Pbcm structure. That moves charge the opposite way to the other two routes.", "barrier_meV_per_formula_unit": {"r²SCAN+rVV10": 113.7, "r²SCAN": 123.3, "PBEsol": 112.4, "LDA": 110.9, "HSE06": 125.0}, "polarisation_uC_per_cm2": {"r²SCAN+rVV10": 65.3, "r²SCAN": 65.9, "PBEsol": 65.3, "LDA": 66.2}, "steepest_slope_as_a_field_there_and_back_MV_per_cm": {"r²SCAN+rVV10": [20.4, 19.5], "r²SCAN": [20.8, 20.2], "PBEsol": [20.7, 19.8], "LDA": [21.5, 21.1]}, "reversed_state's_energy_meV_per_formula_unit": {"r²SCAN+rVV10": -0.1, "r²SCAN": -0.1, "PBEsol": -0.1, "LDA": -0.1}, "r²SCAN+rVV10": {"anions'_mean_travel_against_the_cations_A": 0.68, "effective_charge_of_an_anion_over_that_travel_e": -1.93, "images": {"charge_switched_uC_per_cm2": [0.0, 4.9, 10.9, 18.7, 27.1, 36.8, 46.4, 57.7, 64.1, 67.3, 74.3, 84.4, 95.3, 105.0, 114.5, 123.2, 130.5], "energy_meV_per_formula_unit": [0.0, 8.6, 31.5, 62.1, 89.5, 108.6, 113.8, 108.9, 111.6, 105.6, 102.7, 113.0, 101.1, 70.9, 34.3, 8.6, -0.1], "largest_force_left_eV_per_A": 0.08}}, "top": {"r²SCAN+rVV10": {"a_b_c_A": [5.066, 4.865, 5.166], "angles_deg": [91.0, 90.4, 90.0], "volume_per_cation_site_A3": 31.82, "by_element": {"Mg": {"coordination": 4.9, "bond_A": 2.018, "bader_charge_e": 1.76}, "Hf": {"coordination": 6.4, "bond_A": 2.105, "bader_charge_e": 2.71}, "O": {"coordination": 3.2, "bond_A": 2.095, "bader_charge_e": -1.36}}, "mean_anion_shifts_from_fluorite_A": {"tetragonal_along_a": 0.354, "polar_along_c": 0.543, "antipolar_along_c": 0.553}, "mean_stress_in_the_plane_GPa": -9.7}, "gap_eV": {"r²SCAN+rVV10": 4.4, "HSE06": 5.55}}}}, "easiest_uniform_route": {"r²SCAN+rVV10": "by the tetragonal structure", "r²SCAN": "by the tetragonal structure", "PBEsol": "by the tetragonal structure", "LDA": "by the tetragonal structure", "HSE06": "by the tetragonal structure"}, "lowest_free_path_found": {"search": "PET-MAD relaxed 14 paths, towards 3 reversed states. The one that was kept, by its r²SCAN+rVV10 top, began as the route across the cation planes, taken by single rows of oxygen. It has 6 high summits in PET-MAD, of which r²SCAN+rVV10 refined 1.", "barrier_meV_per_formula_unit": {"r²SCAN+rVV10": 27.5, "r²SCAN": 27.0, "PBEsol": 25.6, "LDA": 28.8, "HSE06": 29.1}, "PET-MAD": {"deepest_well_on_the_way_under_both_polar_states_meV_per_formula_unit": 52}, "r²SCAN+rVV10": {"barrier_eV_per_cell": 0.88, "barrier_over_the_lowest_uniform_one": 0.37, "rows_of_oxygen_at_the_top": {"under a fifth of the way": 0, "on their way": 3, "over four fifths of the way": 5}}, "top": {"r²SCAN+rVV10": {"a_b_c_A": [5.066, 4.865, 5.181], "angles_deg": [92.4, 89.9, 90.0], "volume_per_cation_site_A3": 31.89, "by_element": {"Mg": {"coordination": 5.8, "bond_A": 2.083, "bader_charge_e": 1.76}, "Hf": {"coordination": 6.6, "bond_A": 2.099, "bader_charge_e": 2.71}, "O": {"coordination": 3.3, "bond_A": 2.095, "bader_charge_e": -1.36}}, "mean_anion_shifts_from_fluorite_A": {"tetragonal_along_a": 0.308, "polar_along_c": 0.868, "antipolar_along_c": 0.86}, "mean_stress_in_the_plane_GPa": -14.8}, "gap_eV": {"r²SCAN+rVV10": 4.36, "HSE06": 5.56}}}, "changes": {"from": "HfO2 with Mg on 3.12% of the cation sites and compensating vacancies on 1.56% of the O sites, as a (001) film at 0% biaxial strain", "the barrier to uniform reversal by the tetragonal structure, in meV per formula unit": {"r²SCAN+rVV10": 3.9, "r²SCAN": 5.4, "PBEsol": -0.3, "LDA": -4.5, "HSE06": 1.3, "methods_agree_on_the_sign": "no"}, "the barrier to uniform reversal with the layers changing roles, in meV per formula unit": "Not compared, as the two cases' bands pass by different structures halfway.", "the barrier to uniform reversal across the cation planes, in meV per formula unit": {"r²SCAN+rVV10": -48.4, "r²SCAN": -50.4, "PBEsol": -51.1, "LDA": -50.2, "HSE06": -63.7, "methods_agree_on_the_sign": "yes"}, "the barrier on the lowest free path found, in meV per formula unit": {"r²SCAN+rVV10": -6.0, "r²SCAN": -6.4, "PBEsol": -5.2, "LDA": -4.4, "HSE06": -6.3, "methods_agree_on_the_sign": "yes", "note": "The other case's record lists a doubt on this."}, "the polarisation that reverses by the tetragonal structure, in μC/cm²": {"r²SCAN+rVV10": 8.8, "r²SCAN": 9.3, "PBEsol": 8.4, "LDA": 7.6, "methods_agree_on_the_sign": "yes"}, "the polarisation that reverses across the cation planes, in μC/cm²": {"r²SCAN+rVV10": -1.5, "r²SCAN": -2.1, "PBEsol": -1.2, "LDA": -0.1, "methods_agree_on_the_sign": "too close to tell"}}, "r²SCAN+rVV10_structure_at_the_top_by_the_tetragonal_structure": {"cell_A": [[10.132, 0.0, 0.0], [0.0, 9.73, 0.0], [0.032, -0.021, 10.276]], "fractional_positions": {"Mg": "0.9967 0.0161 0.0404", "Hf": "0.9951 0.0031 0.5269; 0.0045 0.2426 0.2755; 0.0105 0.2378 0.7822; 0.9896 0.5076 0.0290; 0.9952 0.4935 0.5183; 0.0075 0.7534 0.2742; 0.0192 0.7334 0.7619; 0.2502 0.0013 0.2712; 0.2582 0.0064 0.7825; 0.2382 0.2452 0.0277; 0.2409 0.2484 0.5278; 0.2510 0.5044 0.2763; 0.2645 0.5064 0.7819; 0.2355 0.7524 0.0275; 0.2481 0.7517 0.5242; 0.4920 0.0074 0.0291; 0.4890 0.0068 0.5258; 0.5020 0.2470 0.2768; 0.5092 0.2511 0.7778; 0.4896 0.5078 0.0324; 0.4922 0.5026 0.5238; 0.5047 0.7478 0.2792; 0.5158 0.7473 0.7772; 0.7572 0.0022 0.2697; 0.7474 0.0114 0.7651; 0.7457 0.2397 0.0247; 0.7428 0.2519 0.5202; 0.7539 0.5036 0.2773; 0.7624 0.5066 0.7756; 0.7405 0.7448 0.0337; 0.7498 0.7517 0.5252", "O": "0.1408 0.1258 0.1558; 0.1040 0.1184 0.4003; 0.1427 0.1105 0.6489; 0.1116 0.1115 0.9034; 0.0873 0.3677 0.1332; 0.1481 0.3689 0.3874; 0.0851 0.3535 0.6298; 0.1660 0.3555 0.8745; 0.1367 0.6199 0.1468; 0.1054 0.6209 0.3965; 0.1484 0.6137 0.6485; 0.1134 0.6085 0.8974; 0.0994 0.8727 0.1406; 0.1532 0.8676 0.3861; 0.0963 0.8580 0.6250; 0.1450 0.8596 0.8767; 0.3887 0.1364 0.1485; 0.3526 0.1316 0.3981; 0.3910 0.1392 0.6496; 0.3607 0.1403 0.9006; 0.3373 0.3923 0.1292; 0.3988 0.3858 0.3819; 0.3375 0.3937 0.6291; 0.4168 0.3979 0.8788; 0.3859 0.6386 0.1511; 0.3559 0.6316 0.3972; 0.4000 0.6386 0.6486; 0.3620 0.6441 0.9007; 0.3448 0.8906 0.1277; 0.4018 0.8846 0.3852; 0.3439 0.8915 0.6327; 0.4144 0.8945 0.8770; 0.6384 0.1135 0.1483; 0.6042 0.1187 0.3972; 0.6388 0.1252 0.6454; 0.6074 0.1144 0.8980; 0.5873 0.3563 0.1262; 0.6470 0.3682 0.3830; 0.5897 0.3681 0.6322; 0.6701 0.3543 0.8730; 0.6354 0.6134 0.1516; 0.6069 0.6211 0.4005; 0.6498 0.6234 0.6494; 0.6131 0.6122 0.9003; 0.5925 0.8612 0.1312; 0.6553 0.8651 0.3819; 0.6006 0.8737 0.6345; 0.6785 0.8595 0.8794; 0.8849 0.1424 0.1524; 0.8548 0.1267 0.3998; 0.8895 0.1329 0.6468; 0.8623 0.1112 0.8974; 0.8331 0.3972 0.1219; 0.8961 0.3798 0.3804; 0.8375 0.3897 0.6273; 0.9144 0.3908 0.8790; 0.8874 0.6373 0.1522; 0.8554 0.6284 0.3999; 0.8993 0.6258 0.6435; 0.8677 0.6566 0.8952; 0.8471 0.8910 0.1215; 0.9003 0.8804 0.3908; 0.8566 0.8756 0.6577"}}, "notes_on_the_results": {"doubts": ["In PET-MAD the free path passes through a structure 52 meV per formula unit below both polar states. The barrier that is given counts from the start, and the climb out of that structure is larger."]}, "run_times": ["tighter r²SCAN+rVV10 relaxations of the phases in our DFT code, 7 runs (95 atoms): 47 to 106 s each on 8 vCPUs (AMD EPYC, Intel Xeon).", "one route's r²SCAN+rVV10 relaxations and elastic bands in our DFT code, with starts and steps from PET-MAD, 4 runs (95 atoms): 800 to 2,639 s each on 8 vCPUs (AMD EPYC, Intel Xeon).", "a search for paths with PET-MAD, and its r²SCAN+rVV10 saddles in our DFT code, 2 runs (95 atoms): 1,251 to 1,400 s each on 16 vCPUs (AMD EPYC).", "r²SCAN+rVV10 single points in our DFT code, with a search for lower electronic states and Bader charges (95 atoms): 7,111 s on 8 vCPUs (Intel Xeon).", "the phases, bands and saddle relaxed again in r²SCAN, in our DFT code, with steps from PET-MAD (95 atoms): 6,913 s on 8 vCPUs (Intel Xeon).", "tighter r²SCAN relaxations of the phases in our DFT code (95 atoms): 375 s on 8 vCPUs (AMD EPYC).", "r²SCAN single points in our DFT code, with a search for lower electronic states (95 atoms): 897 s on 8 vCPUs (AMD EPYC).", "the phases, bands and saddle relaxed again in PBEsol, in our DFT code, with steps from PET-MAD (95 atoms): 5,036 s on 8 vCPUs (Intel Xeon).", "tighter PBEsol relaxations of the phases in our DFT code (95 atoms): 637 s on 8 vCPUs (Intel Xeon).", "PBEsol single points in our DFT code, with a search for lower electronic states (95 atoms): 425 s on 8 vCPUs (Intel Xeon).", "the phases, bands and saddle relaxed again in LDA, in our DFT code, with steps from PET-MAD (95 atoms): 6,216 s on 8 vCPUs (Intel Xeon).", "tighter LDA relaxations of the phases in our DFT code (95 atoms): 235 s on 8 vCPUs (AMD EPYC).", "LDA single points in our DFT code, with a search for lower electronic states (95 atoms): 603 s on 8 vCPUs (Intel Xeon).", "HSE06 single points in our DFT code, with a search for lower electronic states (95 atoms): 5,593 s on 16 vCPUs (Intel Xeon).", "r²SCAN+rVV10 single points in our DFT code, with a search for lower electronic states and Berry phases (95 atoms): 2,295 s on 8 vCPUs (AMD EPYC).", "r²SCAN single points in our DFT code, with a search for lower electronic states and Berry phases (95 atoms): 2,994 s on 8 vCPUs (AMD EPYC 9755).", "PBEsol single points in our DFT code, with a search for lower electronic states and Berry phases (95 atoms): 1,167 s on 8 vCPUs (Intel Xeon).", "LDA single points in our DFT code, with a search for lower electronic states and Berry phases (95 atoms): 591 s on 8 vCPUs (AMD EPYC)."]}